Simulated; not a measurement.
{"formula": "La2NiPuO8", "space_group": "P-1", "property": "band gap", "method": {"name": "HSE06, without phonons or spin–orbit coupling", "program": "dft", "known_error": "We have no test on such magnets, and in our tests on four magnetic dioxides of actinides HSE06 missed the measured gap by 0.3 eV on average."}, "notes": ["The least direct gap is taken within one spin.", "HSE06's band edges were sought on its k-mesh, at points where the ground state's bands lie at or near their edges, and where its own levels pointed to a narrower gap. So a place that symmetry doesn't fix is usually taken from those bands, and is only rough.", "Spin–orbit coupling, which is left out, splits a partly filled f shell, and may change this gap markedly.", "Coordinates of k are in the reciprocal axes of the conventional cell.", "The remaining notes are on the crystal's structure and ground state.", "A partly filled 5f shell has several states in r²SCAN, and a calculation can end in one that is up to 0.1 eV per atom above the lowest, with another gap and another ranking of the magnetic orders.", "r²SCAN puts the filled 5f levels of plutonium too high and the empty ones too low, so the real gap may be much wider than r²SCAN's, as it was by 1.5 to 2 eV in our tests of three dioxides.", "r²SCAN+U can choose the wrong magnetic order, or give one to a crystal that really has none."], "caution": "The crystal's structure or ground state is in some doubt; see the notes after the results.", "values": {"band_gap_eV": 2.23, "gap_type": "between opposite spins", "valence_top_at": "near k = (0.2, 0.5, 0.33)", "conduction_bottom_at": "zone-boundary point k = (0.5, 0.5, 0.5)", "least_direct_gap_eV": 2.35, "least_direct_gap_at": "near k = (0.43, 0.56, 0.42)", "band_gap_with_spin_orbit_eV": null, "sizes_of_the_largest_moments_within_atomic_spheres_μB": {"Pu": 1.13, "Ni": 0.85}}, "structure": {"cell": {"a": 4.399, "b": 5.301, "c": 7.568, "alpha": 79.09, "beta": 84.45, "gamma": 79.71}, "sites": [["La", "2i", 0.4519, 0.4294, 0.7707], ["Ni", "1a", 0, 0, 0], ["Pu", "1b", 0, 0, 0.5], ["O", "2i", 0.0256, 0.1731, 0.7576], ["O", "2i", 0.1009, 0.2794, 0.3299], ["O", "2i", 0.3162, 0.7525, 0.9565], ["O", "2i", 0.4015, 0.7801, 0.4929]], "relaxed_in": "r²SCAN+U (U = 2.4 eV on Ni)", "starting_structure": "a calculated one from the Alexandria database"}, "ground_state": {"method": "r²SCAN+U", "program": "dft", "energy_above_hull_meV_per_atom": 130, "band_gap_eV": 1.1, "band_gap_with_spin_orbit_eV": 1.05, "magnetic_order": "ferromagnetic", "kind_of_order_is_decided_in_this_method": false}, "notes_on_the_results": {"notes": ["The valence top is in the minority spin, and the conduction bottom in the other.", "HSE06 with spin–orbit coupling isn't set up here for magnets. The change that the coupling makes in r²SCAN+U would leave a gap of 2.19 eV, but what it does to this partly filled shell there needn't hold in HSE06.", "The remaining notes are on the crystal's structure and ground state.", "The ground state's moments on plutonium are the spins alone, without the orbital moments that spin–orbit coupling brings. The real moments on plutonium, and their order, may be quite different, or they may vanish.", "The magnetic order is undecided, since the lowest states are too close to rank with confidence.", "The gap depends on the order: in r²SCAN+U and on the same k-points, another state, with opposed spins and no net moment, has a gap that is 0.14 eV wider."]}, "run_times": {"this_property": ["HSE06 single point with band energies, 2 runs (12 atoms, 60 k-points, bands at 7 k-points, spin-polarised): 5.0 to 19 min each on 16 vCPUs (Intel Xeon).", "PBEsol+U single point, 2 runs (12 atoms, 18 k-points, spin-polarised): 10 to 12 s each on 4 vCPUs (Intel Xeon).", "PBEsol+U search for the lowest filling of the orbitals (12 atoms, 18 k-points, spin-polarised, light settings): 24 s on 4 vCPUs (Intel Xeon).", "Together these used 6.3 vCPU-hours."]}}